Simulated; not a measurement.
{"formula": "FeSb2S4", "space_group": "Pnma", "property": "sound speeds, the Debye temperature, and rough estimates of the thermal conductivity", "method": {"name": "Christoffel's equation for sound, starting from the crystal as relaxed in r²SCAN", "program": "dft", "run_in": "r²SCAN", "by_quantity": ["Debye temperature, longitudinal speed of sound, transverse speed of sound: r²SCAN, from the elastic constants"], "in_general": "The elastic constants, from strained cells in the ground state's own method, give the speeds and the Debye temperature. Cahill's model gives the conductivity of a glass, and Slack's formula a rough one for the crystal, with no scattering calculated and the anharmonicity guessed from Poisson's ratio. In our test on 51 measured crystals, with r²SCAN's elastic constants, Slack's was typically off by a factor of 2.6, either way. The ground state's own program gives the stresses. Our own scripts fit the elastic constants to them, and apply the published formulas."}, "structure": {"cell": {"a": 11.589, "b": 3.753, "c": 14.387}, "sites": [["Fe", "4c", 0.1818, 0.25, 0.1656], ["Sb", "4c", 0.0386, 0.25, 0.6183], ["Sb", "4c", 0.3576, 0.25, 0.4392], ["S", "4c", 0.0737, 0.25, 0.3077], ["S", "4c", 0.201, 0.25, 0.7257], ["S", "4c", 0.2711, 0.25, 0.0081], ["S", "4c", 0.4506, 0.25, 0.5951]], "relaxed_in": "r²SCAN", "starting_structure": "a measured one from the Crystallography Open Database"}, "values": {"longitudinal_sound_speed_of_a_polycrystal_in_km/s": 3.68, "shear_sound_speed_of_a_polycrystal_in_km/s": 2.18, "Debye_mean_of_the_sound_speeds_in_km/s": 2.37, "highest_sound_speed_in_any_direction_in_km/s": 4.66, "lowest_sound_speed_in_any_direction_in_km/s": 1.76, "acoustic_impedance_of_a_polycrystal_in_MRayl": 16.7, "Debye_temperature_from_the_elastic_constants_in_K": 250, "least_lattice_thermal_conductivity_at_300_K_by_Cahill's_model_in_W/(m_K)": 0.54, "lattice_thermal_conductivity_at_300_K_by_Slack's_formula_in_W/(m_K)": 1.6}, "notes_on_the_results": {"notes": ["Sound, from the elastic constants by the DFT code's r²SCAN: in a polycrystal 3.68 km/s lengthwise and 2.18 in shear, from a bulk modulus of 32.7 GPa, a shear modulus of 21.6 GPa and a density of 4.54 g/cm³. Its acoustic impedance is 16.7 MRayl.", "The three waves' speeds in km/s are 3.36, 2.72 and 2.03 along a; 4.66, 2.72 and 2.21 along b; 2.91, 2.21 and 2.03 along c. Over all directions they range from 1.76 to 4.66.", "Debye temperature: 250 K, from a mean speed of 2.37 km/s, which is over the single crystal's directions and weights the slowest waves most.", "Cahill's model gives 0.54 W/(m K) at 300 K for the conductivity that its lattice would have as a glass, which is roughly the least that it could have.", "Slack's formula gives 1.6 W/(m K) at 300 K, for 28 atoms in the primitive cell and a Grüneisen parameter of 1.41, which is only guessed from Poisson's ratio, 0.23. No scattering of phonons was calculated."]}, "run_times": {"this_calculation": ["r²SCAN relaxation in a fixed cell for the elastic constants, 9 runs (56 atoms, 54 k-points, spin-polarised): from 2.5 min (1 step) to 14 min (6 steps) on 16 vCPUs, summing to 54 min.", "r²SCAN single point for the elastic constants (56 atoms, 54 k-points, spin-polarised): 58 s on 16 vCPUs (AMD EPYC).", "Together these used 15 vCPU-hours."]}}